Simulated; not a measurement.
{"formula": "LiAuS", "space_group": "Fddd", "property": "surface energy and band edges", "of": {"face": "(0 1 0)", "termination": "S, with half a plane of Li at 0.34 Å and 2 Au at 1.46 Å beneath it as cut"}, "method": {"name": "r²SCAN on a slab, with HSE06 for the band edges that are marked so", "program": "dft", "known_error": "In our tests on ten faces, ionisation energies were on average 0.4 eV off in HSE06 and 0.8 in r²SCAN, and up to 1.1 and 1.7 too low (MgO), and seven faces' affinities 0.3 and 0.4 eV off on average, and up to 0.9 and 1.2; the surface energy is untested."}, "notes": ["The band edges are the crystal's own, and leave out the face's states in the gap.", "The cut isn't flat, but goes round some atoms.", "The slab is bare and stoichiometric. A learned potential (PET-OMat) chose its cut and starting positions, from which r²SCAN relaxed it, with its middle held. A reconstruction may have been missed.", "The remaining notes are on the crystal's structure and ground state.", "The gap in r²SCAN is typically 20 to 30% too narrow, by our tests.", "With spin–orbit coupling a gap in r²SCAN is usually too narrow, so it needn't be nearer the real one than the gap without."], "caution": "The crystal's structure or ground state is in some doubt; see the notes after the results.", "structure": {"origin_choice": 2, "cell": {"a": 9.052, "b": 8.986, "c": 11.246}, "sites": [["Li", "16g", 0.125, 0.125, 0.4767], ["Au", "16c", 0, 0, 0], ["S", "16f", 0.125, 0.4123, 0.125]], "relaxed_in": "r²SCAN", "starting_structure": "a measured one from the Crystallography Open Database", "slab": {"atoms": 60, "thickness_A": 22.5, "surface_cell": {"a": 7.22, "b": 7.22, "gamma": 102.3}}}, "values": {"surface_energy_J_per_m2": 0.47, "ionisation_energy_eV": 5.6, "electron_affinity_eV": 3.81, "ionisation_energy_hse06_eV": 6.03, "electron_affinity_hse06_eV": 3.81, "gap_at_face_eV": 1.56, "filled_surface_states_above_valence_top_eV": 0.23, "tensile_surface_stress_averaged_over_directions_N_per_m": 0.0, "outer_atoms_move_out_from_slab_middle_A": {"S": -0.02}}, "ground_state": {"method": "r²SCAN", "program": "dft", "energy_above_hull_meV_per_atom": 0, "magnetic_order": "none"}, "notes_on_the_results": {"notes": ["The cut breaks 15.7 Li–S (2.54 to 2.56 Å) bonds per nm², besides 3.9 Li–Au (3.01 Å) contacts, for the two new faces together.", "The values leave out spin–orbit coupling, which takes the crystal's gap from 1.79 to 1.47 eV, and can move both band edges.", "The remaining notes are on the crystal's structure and ground state.", "Learned potentials relaxed some other structures of this formula and put them higher, and DFT didn't calculate them, so one may still be lower."]}, "run_times": {"this_property": ["The learned potential PET-OMat, first guess at the structure, which DFT may not use (12 atoms): 11 s on 4 vCPUs (AMD EPYC).", "The learned potential PET-OMat, screening and relaxations of candidate slabs, 3 runs (at most 128 atoms): from 70 s (1 face) to 12 min (12 faces) on 16 vCPUs (AMD EPYC), summing to 15 min.", "r²SCAN relaxation in a fixed cell, 2 runs (9 k-points, cell with vacuum): 49 s (24 atoms, 5 steps) and 65 s (36 atoms, 6 steps) on 4 vCPUs.", "r²SCAN relaxation in a fixed cell, 5 runs (cell with vacuum): from 35 s (48 atoms, 6 k-points, 8 steps) to 95 s (72 atoms, 6 k-points, 7 steps) on 16 vCPUs (Intel Xeon), summing to 5.8 min.", "r²SCAN single point, 6 runs: from 5 s (12 atoms, 54 k-points) to 54 s (24 atoms, 16 k-points, cell with vacuum) on 4 vCPUs, summing to 2.7 min.", "r²SCAN single point, 11 runs: from 10 s (48 atoms, 4 k-points, cell with vacuum) to 2.1 min (36 atoms, 72 k-points, cell with vacuum) on 16 vCPUs, summing to 5.3 min.", "r²SCAN single point with band energies, 3 runs (cell with vacuum): from 34 s to 92 s (both of those: 72 atoms, 6 k-points, bands at 17 k-points) on 16 vCPUs, summing to 3.3 min.", "r²SCAN single point with band energies, 2 runs (12 atoms, bands at 1 k-point): 8 s (32 k-points) and 10 s (4×4×4 k-mesh) on 4 vCPUs (Intel Xeon).", "HSE06 single point (12 atoms, 4×4×4 k-mesh): 19 s on 16 vCPUs (AMD EPYC).", "HSE06 single point, 2 runs (4 k-points, cell with vacuum): 50 s (36 atoms) and 94 s (48 atoms) on 16 vCPUs (Intel Xeon).", "Together these used 8.8 vCPU-hours.", "These runs were for 5 cuts of its faces together."]}}